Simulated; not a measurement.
{"title": "Ru dissolved in hexagonal NbN", "series": ["Guests in hexagonal NbN, between the sites", "Guests in hexagonal NbN, on the N site", "Guests in hexagonal NbN, on the Nb site", "Ru in conducting nitrides, between the sites", "Ru in conducting nitrides, on a metal's site", "Ru in conducting nitrides, on a non-metal's site"], "method": "Plane-wave PAW DFT in our DFT code, in a neutral periodic cell of the ideal crystal, of fixed size, at 0 K, with no zero-point energy or spin–orbit coupling. The learned potential PET-OMat-S 1.0 proposed starting structures, and gives none of the values. r²SCAN relaxed them with quicker settings: a 2×2×2 k-mesh, a smearing of 0.2 eV, coarser grids, larger cores for a host's late metals, and plane waves that fade out around 390 eV. r²SCAN's energies are single points at those structures, on a 6×6×6 mesh (interpolated from a coarser one) with that cutoff at 510 eV and a search for lower electronic and magnetic states, and are extrapolated from a smearing of 0.1 eV to none. PBEsol, RPBE and optB86b-vdW gave single points on the coarse mesh, with spin only where r²SCAN has moments and with those structures stretched to each one's own lattice, and take r²SCAN's correction for the mesh.", "definitions": "A solution energy is that of putting one guest atom in the crystal, and is positive where that costs energy. The guest comes from hexagonal close-packed Ru. A removed host atom goes to a reservoir at either of two limits. Each is where the host meets that pure element (body-centred cubic Nb; N₂ gas) or, if that comes first, where the other element's vacancies cost nothing. Each method has its own limits, which are named as in r²SCAN. These are outer bounds, which ignore antisites, the host's other compounds and any that the guest would form. A relaxation volume is by how much the defect would swell the crystal at a fixed shape (which the bulk modulus also assumes), from the cell's pressure. The strain energy is roughly what that swelling would take off the solution energy, and hasn't been taken off. A route's highest saddle includes the making of any vacancy, and so is its activation energy in equilibrium, along its easiest direction. Routes and sites that aren't listed aren't compared, and may be lower.", "known_errors": "These solution energies haven't been checked against measurements. Interstitials' barriers in compounds haven't been checked against measurements. In compounds, activation energies were on average 51% off the measured ones, and 9 of 10 were too high. That misses our mark for the values. In tests, a final mesh 1.6 times as dense moved 9 solution energies by 0.03 eV on average (0.9% of their size, and 0.06 eV at most). Cells of twice the size moved 15 solution energies by 0.05 eV on average (1.4% of their size, and 0.19 eV at most). VASP in our DFT code's place moved 9 solution energies by 0.01 eV on average (0.3% of their size, and 0.03 eV at most).", "doubts": ["Some of these results are doubtful; see the notes after them."], "host": {"name": "hexagonal NbN", "structure": "WC type", "space_group": "P-6m2 (187)", "r²SCAN lattice constants, Å": [2.953, 2.953, 2.876], "r²SCAN bulk modulus, GPa": 332, "supercell": "128 sites, at least 11.5 Å from their images", "formation energy, eV per atom": {"r²SCAN": -1.33, "PBEsol": -1.33, "RPBE": -0.95, "optB86b-vdW": -1.34}, "r²SCAN mean Bader charges, e": {"Nb": 1.59, "N": -1.59}, "r²SCAN chemical potentials, in eV from the pure elements'": {"Nb-rich": {"Nb": 0.0, "N": -2.66}, "N-rich": {"Nb": -2.66, "N": 0.0}}}, "sites": {"on the Nb site": {"solution energy, eV": {"against pure Nb": {"r²SCAN": 3.82, "PBEsol": 3.72, "RPBE": 3.51, "optB86b-vdW": 3.71}, "Nb-rich": {"r²SCAN": 3.82, "PBEsol": 3.72, "RPBE": 3.51, "optB86b-vdW": 3.71}, "N-rich": {"r²SCAN": 1.16, "PBEsol": 1.06, "RPBE": 1.6, "optB86b-vdW": 1.04}}, "agreement": "r²SCAN, PBEsol, RPBE and optB86b-vdW put its value against pure Nb from 3.51 to 3.82 eV, a spread of 8% of r²SCAN's value.", "in r²SCAN": {"guest's nearest atoms' distances, Å": {"N": [2.16, 2.16, 2.17, 2.17, 2.62, 2.63], "Nb": [2.71, 2.71]}, "guest's Bader charge, e": 0.42, "guest's Bader volume, Å³": 14.0, "guest's moment, μB": 0.0, "relaxation volume, Å³": -0.9, "those distances in the perfect crystal, Å": {"N": [2.23, 2.23, 2.23, 2.23, 2.23, 2.23], "Nb": [2.88, 2.88]}, "guest's distance from the site, Å": 0.32, "largest move of a host atom, Å": 0.15, "strain energy of the fixed cell, eV": 0.0, "atoms around the guest (x y z from it, Å)": "N 0.26 1.59 1.44; N -1.25 -1.02 1.44; N 0.26 1.59 -1.45; N -1.25 -1.02 -1.45; N 1.85 -1.07 1.50; N 1.86 -1.07 -1.52; Nb -2.70 -0.16 -0.01; Nb -1.21 2.42 -0.01; Nb 0.29 -0.17 2.82; Nb 0.29 -0.17 -2.83; Nb -1.21 -2.68 -0.01; Nb 1.71 2.39 -0.01; Nb 1.75 -2.67 -0.01; Nb 3.19 -0.18 -0.01; N -2.69 1.56 1.44; N -2.69 1.55 -1.45"}}, "on the N site": {"solution energy, eV": {"against pure N": {"r²SCAN": 10.08, "PBEsol": 10.1, "RPBE": 8.94, "optB86b-vdW": 9.93}, "Nb-rich": {"r²SCAN": 7.42, "PBEsol": 7.44, "RPBE": 7.03, "optB86b-vdW": 7.26}, "N-rich": {"r²SCAN": 10.08, "PBEsol": 10.1, "RPBE": 8.94, "optB86b-vdW": 9.93}}, "agreement": "r²SCAN, PBEsol, RPBE and optB86b-vdW put its value against pure N from 8.94 to 10.10 eV, a spread of 12% of r²SCAN's value.", "in r²SCAN": {"guest's nearest atoms' distances, Å": {"Nb": [2.3, 2.3, 2.3, 2.51, 2.51, 2.52], "N": [2.63]}, "guest's Bader charge, e": -0.95, "guest's Bader volume, Å³": 15.6, "guest's moment, μB": 0.0, "relaxation volume, Å³": 15.6, "those distances in the perfect crystal, Å": {"Nb": [2.23, 2.23, 2.23, 2.23, 2.23, 2.23], "N": [2.88, 2.88]}, "guest's distance from the site, Å": 0.3, "largest move of a host atom, Å": 0.27, "strain energy of the fixed cell, eV": 0.18, "atoms around the guest (x y z from it, Å)": "Nb 0.00 -1.96 -1.21; Nb 1.69 0.99 -1.21; Nb -1.70 0.98 -1.21; Nb 0.00 -1.76 1.79; Nb 1.53 0.89 1.79; Nb -1.54 0.89 1.79; N 0.00 0.01 -2.63; N 1.48 -2.62 0.31; N 3.01 0.03 0.31; N -1.49 -2.62 0.31; N 1.53 2.61 0.31; N -3.02 0.03 0.31; N -1.54 2.60 0.31; N 0.00 0.01 3.21"}}, "added, as an interstitial": {"solution energy, eV": {"r²SCAN": 10.47, "PBEsol": 10.48, "RPBE": 9.92, "optB86b-vdW": 10.33}, "agreement": "r²SCAN, PBEsol, RPBE and optB86b-vdW put it from 9.92 to 10.48 eV, a spread of 5% of r²SCAN's value.", "in r²SCAN": {"form": "The guest lies off the sites, 1.46 Å from the nearest.", "guest's nearest atoms' distances, Å": {"N": [1.91, 2.02, 2.12], "Nb": [2.29, 2.29, 2.44, 2.44]}, "guest's Bader charge, e": -0.42, "guest's Bader volume, Å³": 12.9, "guest's moment, μB": 0.0, "relaxation volume, Å³": 22.8, "atoms around the guest (x y z from it, Å)": "N 1.89 0.29 0.00; N -1.94 0.59 0.00; N -0.21 -2.11 0.00; Nb -0.29 1.64 1.57; Nb -0.29 1.64 -1.57; Nb 1.51 -1.19 -1.50; Nb 1.51 -1.19 1.50; Nb -1.71 -1.17 1.46; Nb -1.71 -1.17 -1.46; N -0.20 3.20 0.00; N 1.35 0.61 2.90; N 1.35 0.61 -2.90; N -1.67 0.60 2.91; N -1.67 0.60 -2.91; Nb 2.84 1.42 1.45; Nb 2.84 1.42 -1.45", "strain energy of the fixed cell, eV": 0.39}}}, "compared": {"Nb-rich": {"lowest of these sites": {"r²SCAN": "Nb site", "PBEsol": "Nb site", "RPBE": "Nb site", "optB86b-vdW": "Nb site"}, "each route's highest saddle over the guest on its lowest site, eV": {"as an interstitial": {"r²SCAN": 8.39, "PBEsol": 8.45, "RPBE": 7.92, "optB86b-vdW": 8.22}, "by Nb vacancies": {"r²SCAN": 5.72, "PBEsol": 5.92, "RPBE": 5.04, "optB86b-vdW": 5.86}, "by N vacancies": {"r²SCAN": 7.17, "PBEsol": 7.04, "RPBE": 6.69, "optB86b-vdW": 6.92}}, "lowest of these routes": {"r²SCAN": "by Nb vacancies", "PBEsol": "by Nb vacancies", "RPBE": "by Nb vacancies", "optB86b-vdW": "by Nb vacancies"}}, "N-rich": {"lowest of these sites": {"r²SCAN": "Nb site", "PBEsol": "Nb site", "RPBE": "Nb site", "optB86b-vdW": "Nb site"}, "each route's highest saddle over the guest on its lowest site, or in a pair with a vacancy where that lies lower, eV": {"as an interstitial": {"r²SCAN": 11.05, "PBEsol": 11.14, "RPBE": 9.83, "optB86b-vdW": 10.89}, "by Nb vacancies": {"r²SCAN": 3.06, "PBEsol": 3.28, "RPBE": 3.13, "optB86b-vdW": 3.19}, "by N vacancies": {"r²SCAN": 15.14, "PBEsol": 15.05, "RPBE": 12.41, "optB86b-vdW": 14.93}}, "such a pair's depth under the lowest site, with its vacancy paid for and with no clusters, eV": {"on Nb sites": {"r²SCAN": -0.04, "PBEsol": 0.02, "RPBE": -0.1, "optB86b-vdW": -0.04}}, "lowest of these routes": {"r²SCAN": "by Nb vacancies", "PBEsol": "by Nb vacancies", "RPBE": "by Nb vacancies", "optB86b-vdW": "by Nb vacancies"}}}, "notes_on_the_results": {"doubts": ["In r²SCAN the guest and a vacancy on the N sites still attract by 0.25 eV when 5.11 Å apart. If that comes from the cell's size, that site's solution, binding and activation energies are off by up to as much.", "The route by N vacancies has doubts, which its own record lists."]}, "run_times": ["r²SCAN relaxation of the perfect supercell, in our DFT code (128 atoms): 78 s on 16 vCPUs (AMD EPYC).", "r²SCAN single points at the full cutoff, on the fine mesh with a search for lower electronic states, and on the coarse mesh, in our DFT code, 6 runs (128 to 129 atoms): 542 to 2,071 s each on 16 vCPUs (AMD EPYC).", "single points in PBEsol, RPBE, optB86b-vdW, in our DFT code, 4 runs (128 to 129 atoms): 111 to 874 s each on 8 vCPUs (AMD EPYC).", "relaxations of a reference crystal or molecule in each functional, in our DFT code, 8 runs (1 to 2 atoms): 7 to 19 s each on 8 vCPUs (AMD EPYC).", "a search for single sites' forms with the learned potential PET-OMat-S 1.0, which only proposes structures, 2 runs (128 atoms): 81 to 93 s each on 4 vCPUs (AMD EPYC, Intel Xeon).", "r²SCAN relaxations of one site, in our DFT code, 2 runs (128 atoms): 279 to 286 s each on 8 vCPUs (AMD EPYC).", "a search for forms and paths with the learned potential PET-OMat-S 1.0, which only proposes structures (129 atoms): 1,153 s on 8 vCPUs (AMD EPYC).", "a stretch of the search for the lowest path, which is many r²SCAN relaxations and elastic bands, in our DFT code, 5 runs (129 atoms): 856 to 4,660 s each on 16 vCPUs (AMD EPYC).", "single points in HSE06, in our DFT code (129 atoms): 56 s on one H200."]}